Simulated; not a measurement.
{"formula": "Ba2Cu2O5", "space_group": "Pna2_1", "property": "Seebeck coefficient against doping and temperature", "of": {"carriers": "holes"}, "method": {"name": "Boltzmann equation at a constant relaxation time, on HSE06's bands with spin–orbit coupling, as our own script fitted them to its levels and r²SCAN's", "program": "The DFT code and BoltzTraP2 26.3.1", "known_error": "In our only tests with gaps over 1 eV in r²SCAN, on three oxides and TiCoSb, whose gaps reach 2.2 eV, it fell short of all 14 measured coefficients, typically by a third."}, "notes": ["BoltzTraP2 interpolated the bands from 119 k-points that symmetry leaves distinct, and misses further points near the edges by about 1 meV.", "Each mass is that of one parabolic band with as many holes and the same conductivity or Seebeck coefficient.", "The values without an axis are for grains of all orientations side by side.", "While one sign of carrier conducts, the coefficient depends on how the relaxation time changes with energy, and not on its length. The second set of values has scattering in proportion to the density of states, which in doped crystals missed measurements by more, nearly always falling short, and sometimes had the wrong sign.", "Doping only moves the Fermi level in the static crystal's bands, which is crude at 10²¹ per cm³. Phonon drag and polarons are left out, and whether the crystal can be so doped or so heated isn't calculated.", "The remaining notes are on the crystal's structure and ground state.", "In our tests on oxides and fluorides of Cu or Ag that is beyond divalent, the gap in r²SCAN was typically 45 to 65% narrower than HSE06's, which may itself be too wide."], "caution": "Some of these results are doubtful; see the notes after them.", "values": {"net_doping_per_cm3": [1e+18, 1e+19, 1e+20, 1e+21], "seebeck_coefficient_microvolt_per_K": {"300 K": [699, 501, 302, 101], "600 K": [758, 560, 361, 164], "900 K": [811, 612, 414, 219]}, "seebeck_coefficient_with_scattering_by_density_of_states_microvolt_per_K": {"300 K": [660, 462, 266, 76], "600 K": [729, 530, 332, 133], "900 K": [776, 578, 379, 181]}, "seebeck_coefficient_by_axis_microvolt_per_K": {"a": {"300 K": [693, 495, 300, 125], "600 K": [794, 596, 399, 211], "900 K": [867, 669, 471, 280]}, "b": {"300 K": [721, 523, 326, 136], "600 K": [789, 590, 392, 196], "900 K": [838, 639, 441, 245]}, "c": {"300 K": [694, 496, 297, 88], "600 K": [743, 544, 346, 144], "900 K": [789, 590, 392, 194]}}, "conductivity_over_relaxation_time_1e18_per_ohm_m_s": {"300 K": [0.0061, 0.061, 0.6, 4.7], "600 K": [0.0031, 0.031, 0.31, 2.5], "900 K": [0.0019, 0.018, 0.18, 1.6]}, "conductivity_over_relaxation_time_by_axis_1e18_per_ohm_m_s": {"a": {"300 K": [0.0016, 0.016, 0.15, 1.2], "600 K": [0.00093, 0.0093, 0.092, 0.81], "900 K": [0.00069, 0.0069, 0.069, 0.65]}, "b": {"300 K": [0.0032, 0.032, 0.31, 2.8], "600 K": [0.002, 0.02, 0.2, 1.8], "900 K": [0.0014, 0.014, 0.14, 1.3]}, "c": {"300 K": [0.014, 0.14, 1.3, 10], "600 K": [0.0064, 0.064, 0.63, 5.0], "900 K": [0.0035, 0.035, 0.34, 2.9]}}, "fermi_level_below_the_valence_band_top_eV": {"300 K": [-0.16, -0.1, -0.04, 0.04], "600 K": [-0.38, -0.26, -0.14, -0.01], "900 K": [-0.62, -0.44, -0.26, -0.08]}, "conductivity_mass_in_electron_masses": {"300 K": [4.6, 4.6, 4.7, 6.0], "600 K": [9.0, 9.0, 9.2, 11], "900 K": [15, 15, 15, 17]}, "seebeck_mass_in_electron_masses": {"300 K": [4.9, 4.9, 4.8, 3.6], "600 K": [3.9, 3.9, 3.8, 3.5], "900 K": [3.9, 3.9, 3.9, 3.8]}, "highest_power_factor_over_relaxation_time_1e10_W_per_m_K2_s": {"300 K": 7.4, "600 K": 7.1, "900 K": 7.8}, "doping_at_that_power_factor_per_cm3": {"300 K": 4e+20, "600 K": 7e+20, "900 K": 1e+21}, "seebeck_coefficient_at_that_power_factor_microvolt_per_K": {"300 K": 189, "600 K": 199, "900 K": 219}, "gap_of_these_bands_eV": 2.54}, "structure": {"cell": {"a": 10.596, "b": 4.125, "c": 13.91}, "sites": [["Ba", "4a", 0.0434, 0.1818, 0], ["Ba", "4a", 0.2088, 0.171, 0.3227], ["Cu", "4a", 0.0126, 0.3406, 0.708], ["Cu", "4a", 0.2346, 0.1569, 0.6188], ["O", "4a", 0.044, 0.6642, 0.331], ["O", "4a", 0.0819, 0.3274, 0.5865], ["O", "4a", 0.1255, 0.4425, 0.1624], ["O", "4a", 0.164, 0.1617, 0.7405], ["O", "4a", 0.2085, 0.672, 0.9964]], "relaxed_in": "r²SCAN", "starting_structure": "a calculated one from the Materials Project"}, "ground_state": {"method": "r²SCAN", "program": "dft", "energy_above_hull_meV_per_atom": 28, "magnetic_order": "none"}, "notes_on_the_results": {"notes": ["The bands are r²SCAN's, corrected by a fit to HSE06's own levels at 46 k-points. Near the edges the fit misses a point that is left out of it by about 10 meV, on average.", "The bands have a gap of 2.54 eV, against a gap of 1.32 eV in r²SCAN with spin–orbit coupling.", "Within 0.3 eV of their top, the valence bands have maxima at the zone-boundary point k = (0, 0.5, 0.5) (one valley, shared by 2 bands), at the zone-boundary point k = (0, 0.5, 0) (one valley, in one spin–orbit branch, 0.13 eV lower), at a point near k = (0, 0.5, 0.25) (2 valleys, in one spin–orbit branch, 0.14 eV lower), at a point near k = (0.5, 0.34, 0.03) (one valley, in one spin–orbit branch, 0.15 eV lower) and further off at other points. Here k is in the reciprocal axes of the conventional cell. Near the valence band's top the fit misses one of HSE06's own levels by 98 meV, so a valley there may be only the fit's, and the holes' masses and coefficients may be well off. Valleys with a barrier of under 15 meV between them count as one. Where the coupling parts the spins, a valley that is named for a point may lie beside it.", "The highest power factor is sought among the dopings of 10¹⁷ to 10²¹ per cm³ that give the coefficient the carriers' own sign, and leave the Fermi level within 0.5 eV of the gap. At 900 K it is still rising at one of those limits.", "The remaining notes are on the crystal's structure and ground state.", "Learned potentials relaxed some other structures of this formula and put them higher, and DFT didn't calculate them, so one may still be lower."]}, "run_times": {"this_property": ["r²SCAN+SOC single point with band energies, 7 runs (36 atoms, 20 k-points): from 95 s (bands at 4 k-points) to 5.5 min (bands at 36 k-points) on 16 vCPUs (Intel Xeon), summing to 21 min.", "Gaussian-process model of a hybrid's correction to the bands, 4 runs: 1 to 3 s each on 4 vCPUs, summing to 9 s.", "HSE06+SOC single point with band energies, 7 runs (36 atoms, 6 k-points, bands at 6 k-points, light settings): 5.9 to 11 min each on 32 vCPUs (Intel Xeon), summing to 55 min.", "BoltzTraP2, band interpolation and Boltzmann transport (36 atoms, 72 bands, 119 irreducible k-points): 7 s on 4 vCPUs (AMD EPYC).", "BoltzTraP2, band interpolation and search for valleys (36 atoms, 72 bands, 119 irreducible k-points): 4 s on 4 vCPUs (AMD EPYC).", "Together these used 35 vCPU-hours."]}}